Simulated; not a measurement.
{"formula": "Ti4GeSi7", "space_group": "I2_12_12_1", "property": "barrier to an atom's migration", "of": {"atom": "Si", "mechanism": "interstitial", "path": "the easiest that leads in all three directions"}, "method": {"name": "r²SCAN in a supercell, on paths from nudged elastic bands in the learned potential PET-MAD", "program": "The DFT code, with UPET 0.3.1 and ASE 3.30 for the paths"}, "notes": ["The barrier is the least energy, above the lowest form of one isolated interstitial, at which the hops that were found join into one network in three directions. The energy to make the interstitial, its binding to other defects, and zero-point motion are left out.", "The supercell has 96 atoms and repeats every 11.9 Å, with the crystal's lattice held. The interstitial is neutral, since the crystal is a metal.", "The potential's own values, the hops' lengths and the size corrections come from structures that the learned potential PET-MAD relaxed and DFT didn't. The potential was trained on r²SCAN.", "Each energy has its own size correction, for the strain between the defect and its periodic copies, which the potential finds in a cell of 192 atoms. The nearest copies lie hardly farther off in the larger cell, so it shows only part of the strain.", "An element's sites are numbered in the order in which the structure lists them.", "Fixed settings of the search for hops, unless a run says otherwise: BFGS relaxes the defect's forms to 0.015 eV/Å or for 150 steps, whichever comes first. A band starts with 5 to 9 images between its ends, and has springs of 1 eV/Å² and the improved tangent. FIRE moves it to 0.3 eV/Å or for 25 steps, and then, with its top image climbing and looser limits for the others, to 0.04 eV/Å or for 80 steps. A band that passes a resting place is split there. A top image that hasn't settled is then moved on its own, by BFGS. A hop is given up if its ends relax to other places, if over 0.12 eV/Å is left on its top image, or if an atom jumps over 2.2 Å between images. In a larger cell BFGS relaxes each form and saddle to 0.01 eV/Å or for 110 steps, with a saddle kept from moving along its band. Any band still running 120 minutes into the search is stopped, and so is any relaxation at 180 minutes.", "Fixed settings of DFT's correction of a hop: it takes up to 10 quasi-Newton steps, which start from the potential's force constants and move no atom over 0.2 Å. They end once the next is predicted to change the energy by under 0.02 eV, or 0.06 after the last that is allowed, and that change is added. A saddle whose first forces reach 0.15 eV/Å (rms) is also tested by a step off it, if any step is left."], "caution": "Some of these results are doubtful; see the notes after them.", "structure": {"cell": {"a": 8.28, "b": 8.553, "c": 9.618}, "sites": [["Ti", "4a", 0.2494, 0, 0.25], ["Ti", "4b", 0.25, 0.5006, 0], ["Ti", "4c", 0, 0.25, 0.3747], ["Ti", "4c", 0, 0.25, 0.8766], ["Ge", "4a", 0.5862, 0, 0.25], ["Si", "4a", 0.9164, 0, 0.25], ["Si", "8d", 0.0894, 0.0015, 0.0031], ["Si", "8d", 0.1624, 0.2509, 0.1257], ["Si", "8d", 0.1633, 0.2461, 0.6218]], "relaxed_in": "r²SCAN", "starting_structure": "an ordered model of a disordered alloy, made by putting other elements into a structure from the Materials Project or the Crystallography Open Database and relaxing it with the learned potential PET-OMat"}, "values": {"barrier_in_all_three_directions_eV": 0.52, "hops_calculated_in_DFT": [{"between": "form B and form D", "atoms_move_by_Å": [1.3, 1.26, 0.88], "saddle_above_the_lowest_form_eV": 0.33}, {"between": "form D and form E", "length_Å": 1.16, "saddle_above_the_lowest_form_eV": 0.38}, {"between": "form A and form D", "atoms_move_by_Å": [1.85, 1.81, 1.21, 1.16], "saddle_above_the_lowest_form_eV": 0.48}, {"between": "form A and form E", "atoms_move_by_Å": [1.86, 1.76, 1.21], "saddle_above_the_lowest_form_eV": 0.49}, {"between": "form A and form C", "atoms_move_by_Å": [1.86, 1.68, 1.21], "saddle_above_the_lowest_form_eV": 0.52}, {"between": "form A and form B", "atoms_move_by_Å": [1.86, 1.3, 1.21], "saddle_above_the_lowest_form_eV": 0.52}, {"between": "form A and form B", "atoms_move_by_Å": [1.86, 1.82, 1.21, 1.13], "saddle_above_the_lowest_form_eV": 0.52}], "energy_above_the_lowest_form_eV": {"form A": 0.0, "form E": 0.37}, "neighbours_of_the_atom_that_moves_farthest": {"at_the_limiting_saddle": "4 Si at 2.24 to 2.45 Å and 3 Ti at 2.48 to 2.61 Å", "nearest_other_atom_there": "Ti at 3.08 Å"}, "size_correction_in_the_barrier_eV": 0.01, "by_the_learned_potential_alone": {"barrier_in_all_three_directions_eV": 0.51, "energies_along_the_limiting_hop_without_size_correction_eV": [0.0, 0.15, 0.38, 0.48, 0.5, 0.41, 0.34], "limiting_hop_bows_by_Å": 0.4}}, "ground_state": {"method": "r²SCAN", "program": "dft", "energy_above_hull_meV_per_atom": 45, "magnetic_order": "none"}, "notes_on_the_results": {"notes": ["As the potential relaxes it, without DFT, the interstitial can rest in several forms. Form A is a pair of Si atoms 2.28 Å apart, in place of one on a site of Si1. Form B, which is 0.20 eV higher, is a pair of Si atoms 2.26 Å apart, in place of one on a site of Si3. Form C, which is 0.33 eV higher, is at (0.25, 0.15, 0.00), with 4 Si at 2.19 to 2.24 Å and 4 Ti at 2.56 to 2.67 Å. Form D, which is 0.32 eV higher, is a pair of Si atoms 2.25 Å apart, in place of one on a site of Si4. Form E, which is 0.45 eV higher, is at (0.25, 0.13, 0.50), with 4 Si at 2.19 to 2.27 Å and 4 Ti at 2.59 to 2.64 Å. Form F is 0.53 eV higher, G is 0.67 eV higher and H is 0.68 eV higher.", "The path also needs 1 other kind of hop, with a lower saddle, which this calculation left to the potential.", "On the potential's interstitial and saddle, r²SCAN found forces of 0.08 eV/Å (rms). Relaxing them in r²SCAN moved atoms by up to 0.07 Å. That took 1 step for the interstitial and 1 step for the saddle.", "The easiest path, which crosses the crystal along c, takes 0.37 eV, by a calculation that rests partly on structures which only the potential relaxed.", "In the supercell the potential has 0.42 eV for the saddle that limits its own easiest path, and on the same structures, with no atom moved, a second potential, PET-OMat, has 0.47 eV.", "The search follows a limited number of forms and hops, and can miss a lower path. Of 80 candidate hops, 17 were followed to a saddle, and 6 of those proved to be several hops in a row."]}, "run_times": {"this_property": ["The learned potential PET-MAD, relaxations and nudged elastic bands for an interstitial's hops (97 atoms, at least 17 paths, minima and saddles relaxed again with 193 atoms): 42 min on 16 vCPUs (Intel Xeon).", "The learned potential PET-MAD, finite-difference Hessian to precondition DFT's steps, 9 runs (97 atoms): 75 s to 1.8 min each on 4 vCPUs (Intel Xeon), summing to 13 min.", "r²SCAN single point, 23 runs (97 atoms, 4×4×4 k-mesh): 2.3 to 4.1 min each on 16 vCPUs (AMD EPYC), summing to 82 min.", "Together these used 34 vCPU-hours."]}}